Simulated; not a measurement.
{"formula": "VP2O7", "space_group": "P2_1", "property": "a calculation that gave no result", "of": {"calculation": "a core-hole calculation", "settings": {"element": "V", "functional": "hse06"}}, "method": {"name": "a core-hole calculation in HSE06, for the crystal as relaxed in r²SCAN+U (U = 1 eV on V)", "program": "dft"}, "notes": ["The remaining notes are on the crystal's structure and ground state.", "r²SCAN+U can choose the wrong magnetic order, or give one to a crystal that really has none.", "A U can give moments to a compound with one d electron that really has none, as it does the metal SrVO₃, and VO₂, whose ions really pair."], "caution": "The crystal's structure or ground state is in some doubt; see the notes after the results.", "structure": {"cell": {"a": 4.803, "b": 7.908, "c": 6.891, "beta": 105.98}, "sites": [["V", "2a", 0.2122, 0, 0.2263], ["P", "2a", 0.2335, 0.2689, 0.602], ["P", "2a", 0.3927, 0.6822, 0.0094], ["O", "2a", 0.0294, 0.8251, 0.3296], ["O", "2a", 0.1358, 0.1669, 0.4111], ["O", "2a", 0.1559, 0.5511, 0.9634], ["O", "2a", 0.2799, 0.8604, 0.0145], ["O", "2a", 0.4111, 0.1391, 0.7687], ["O", "2a", 0.4117, 0.1721, 0.1317], ["O", "2a", 0.4257, 0.4189, 0.5903]], "relaxed_in": "r²SCAN+U (U = 1 eV on V)", "starting_structure": "a measured one from the Crystallography Open Database"}, "ground_state": {"method": "r²SCAN+U", "program": "dft", "energy_above_hull_meV_per_atom": 0, "magnetic_order": "ferromagnetic", "kind_of_order_is_decided_in_this_method": false}, "notes_on_the_results": {"notes": ["The DFT code gave no binding energy, since with the hole the supercell's moments or occupations changed by more than it allows for a hole.", "The remaining notes are on the crystal's structure and ground state.", "The magnetic order is undecided, since the lowest states are too close to rank with confidence.", "The gap depends on the order: in r²SCAN+U and on the same k-points, another state, with opposed spins and no net moment, has a gap that is 0.26 eV wider."]}, "run_times": {"this_calculation": ["HSE06 single point (20 atoms, 32 k-points, spin-polarised): 6.5 min on 16 vCPUs (AMD EPYC).", "PBEsol+U DFPT permittivity and Born charges with their ground state (20 atoms, 144 k-points, further k-points of its own for the field's response, spin-polarised): 2.4 min on 16 vCPUs (AMD EPYC).", "pydefect, image-charge correction: 1 s on 4 vCPUs (AMD EPYC).", "HSE06 ΔSCF core-level binding energy from a ground state and a core-hole run, with its final state rejected (80 atoms, 8 k-points, spin-polarised): 3.2 h on 32 vCPUs (Intel Xeon).", "Together these used 104 vCPU-hours."]}}